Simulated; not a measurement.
{"formula": "MgPd5Au6", "space_group": "Immm", "property": "relaxed structure and formation energy", "method": {"name": "r²SCAN", "program": "dft", "known_error": "On alloys and other crystals with few anions or none in our tests, it missed measured formation enthalpies by 0.05 eV per atom and volumes by 1.5% on average. Its competing phases and elements may have used any of our builds. Put on one zero, their energies agreed within 0.13 meV per atom in nine of ten, but about one magnetic run in fifty ended in another state."}, "notes": ["A learned potential took the relaxation's first steps, and DFT finished it. No distortion of lower symmetry was looked for, except any that an order of spins or orbitals brings, so the crystal may be unstable against one.", "The values with spin–orbit coupling rest on a further run, with no atom moved. All the others leave it out.", "The hull is built from a list of measured and predicted phases of these elements, in the same method. Most of those were relaxed by a learned potential and then loosely by DFT, which in a few left the potential's cell as it was.", "In our tests the cohesive energies of 22 transition metals missed by 0.4 eV per atom on average, and a compound carries its elements' errors in proportion.", "The states at the Fermi level are averaged over about 0.1 eV.", "A label such as Pd1 counts that element's sites, in the structure's order.", "The formation energy is relative to hcp Mg, fcc Pd (ferromagnetic in r²SCAN, unlike the real metal; the moments lower that metal by about 10 meV per Pd atom) and fcc Au."], "structure": {"cell": {"a": 4.08, "b": 7.859, "c": 12.174}, "sites": [["Mg", "2a", 0, 0, 0], ["Pd", "2d", 0.5, 0, 0.5], ["Pd", "4i", 0, 0, 0.331], ["Pd", "4j", 0.5, 0, 0.1608], ["Au", "4h", 0, 0.2455, 0.5], ["Au", "8l", 0, 0.252, 0.167]], "relaxed_in": "r²SCAN", "before_relaxation": {"source": "a calculated one from the Alexandria database", "space_group": "Immm", "cell": {"a": 4.117, "b": 8.021, "c": 12.153}, "sites": [["Mg", "2a", 0, 0, 0], ["Pd", "2d", 0.5, 0, 0.5], ["Pd", "4i", 0, 0, 0.3311], ["Pd", "4j", 0.5, 0, 0.1608], ["Au", "4h", 0, 0.2457, 0.5], ["Au", "8l", 0, 0.2519, 0.167]]}}, "values": {"formation_energy_eV_per_atom": -0.257, "energy_above_hull_meV_per_atom": 2, "cohesive_energy_eV_per_atom": 3.82, "band_gap_eV": 0.0, "states_at_fermi_level_per_eV_per_atom": 0.31, "unenhanced_sommerfeld_coefficient_mJ_per_K2_per_mol_of_atoms": 0.73, "density_g_per_cm3": 14.79, "volume_Å3_per_atom": 16.26, "magnetic_order": "none", "formation_energy_with_spin_orbit_eV_per_atom": -0.266, "band_gap_with_spin_orbit_eV": 0.0, "states_at_fermi_level_with_spin_orbit_per_eV_per_atom": 0.31, "dimensions_of_bonding": 3, "is_polar": false, "nearest_neighbours_Å": {"Pd–Au": 2.8, "Mg–Pd": 2.83}, "neighbours": {"Mg": "4 Pd at 2.83 Å and 8 Au (4 at 2.84 and 4 at 2.86 Å) [cuboctahedron]", "Pd1": "8 Au (4 at 2.81 and 4 at 2.82 Å) and 4 Pd at 2.90 Å [cuboctahedron]", "Pd2": "8 Au (2 at 2.81 and 6 at 2.82 Å) and 4 Pd (2 at 2.90 and 2 at 2.91 Å) [cuboctahedron]", "Pd3": "8 Au (2 at 2.80, 4 at 2.84 and 2 at 2.86 Å), 2 Mg at 2.83 Å and 2 Pd at 2.91 Å [cuboctahedron]", "Au1": "6 Pd (2 at 2.80, 2 at 2.81 and 2 at 2.82 Å), 2 Mg at 2.86 Å and 4 Au at 2.88 Å [cuboctahedron]", "Au2": "7 Pd at 2.81 to 2.86 Å, 1 Mg at 2.84 Å and 4 Au (2 at 2.87 and 2 at 2.88 Å) [cuboctahedron]"}, "lowest_mixture_of_other_formulas": [{"formula": "Pd4Au7", "space_group": "P-1", "share_of_atoms": 0.539, "formation_energy_eV_per_atom": -0.107, "structure_is_by_analogy": true}, {"formula": "MgPd3Au2", "space_group": "Cmmm", "share_of_atoms": 0.382, "formation_energy_eV_per_atom": -0.414, "structure_is_by_analogy": true}, {"formula": "Mg2Pd3Au3", "space_group": "Pmmm", "share_of_atoms": 0.078, "formation_energy_eV_per_atom": -0.554, "structure_is_from": "OQMD"}], "energy_above_that_mixture_meV_per_atom": 2}, "notes_on_the_results": {"notes": ["Another structure of this formula, one from Alexandria in space group Cmmm, is level with the crystal, and has nearly the same volume.", "No lower state came from starting with parallel spins."]}, "run_times": {"relaxation_and_ground_state": ["The learned potential PET-MAD, first guess at the structure, which DFT may not use (12 atoms): 20 s on 4 vCPUs (AMD EPYC).", "r²SCAN single point, 5 runs (12 atoms): from 20 s (189 k-points, light settings) to 69 s (189 k-points, spin-polarised, light settings) on 4 vCPUs (Intel Xeon), summing to 3.8 min.", "r²SCAN relaxation (12 atoms, 189 k-points, 6 steps): 29 s on 16 vCPUs (Intel Xeon).", "r²SCAN single point with band energies (12 atoms, 288 k-points, bands at 193 k-points): 66 s on 16 vCPUs (Intel Xeon).", "r²SCAN single point with density of states (12 atoms, 128 k-points, 1,024-point k-mesh for the density of states): 34 s on 16 vCPUs (Intel Xeon).", "r²SCAN+SOC single point with density of states (12 atoms, 128 k-points, 1,024-point k-mesh for the density of states): 45 s on 16 vCPUs (Intel Xeon).", "Together these used 63 vCPU-minutes."]}}